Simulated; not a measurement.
{"formula": "CsMnCl3", "space_group": "R-3m", "property": "relaxed structure and formation energy", "method": {"name": "r²SCAN+U+rVV10 (U = 1.7 eV on Mn)", "program": "dft", "known_error": "On oxides and halides with a U in our tests, it missed measured formation enthalpies by 0.03 eV per atom and volumes by 2% on average. Its competing phases and elements may have used any of our builds. Put on one zero, their energies agreed within 0.13 meV per atom in nine of ten, but about one magnetic run in fifty ended in another state."}, "notes": ["A learned potential took the relaxation's first steps, and DFT finished it. No distortion of lower symmetry was looked for, except any that an order of spins or orbitals brings, so the crystal may be unstable against one.", "The hull is built from a list of measured and predicted phases of these elements, in the same method. Most of those were relaxed by a learned potential and then loosely by DFT, which in a few left the potential's cell as it was.", "The energies of the metals with a U, and of O₂, F₂ and Cl₂, each have a shift that is fitted to measured formation enthalpies.", "A label such as Cs1 counts that element's sites, in the structure's order.", "The formation energy is relative to bcc Cs, Mn's fitted energy and Cl₂'s fitted energy.", "Its gap is called direct or indirect in the zone of the magnetic cell, which is twice as large as the crystal's primitive cell and folds its bands.", "In our tests on five chlorides and bromides, the gap in r²SCAN with a U was up to 1.5 eV too narrow.", "r²SCAN+U+rVV10 can choose the wrong magnetic order, or give one to a crystal that really has none."], "caution": "Some of these results are doubtful; see the notes after them.", "values": {"formation_energy_eV_per_atom": -1.982, "energy_above_hull_meV_per_atom": 0, "band_gap_eV": 4.49, "gap_is_direct": true, "least_direct_gap_eV": 4.49, "density_g_per_cm3": 3.55, "volume_Å3_per_atom": 27.5, "magnetic_order": "antiferromagnetic", "kind_of_order_is_decided_in_this_method": true, "net_moment_μB_per_formula_unit": 0.0, "dimensions_of_bonding": 3, "is_polar": false, "nearest_neighbours_Å": {"Mn–Cl": 2.51, "Cs–Cl": 3.62}, "neighbours": {"Cs1": "12 Cl (6 at 3.62 and 6 at 3.70 Å) [CsCl₁₂ cuboctahedron]", "Cs2": "12 Cl (6 at 3.62, 3 at 3.71 and 3 at 3.74 Å) [CsCl₁₂ anticuboctahedron]", "Mn1": "6 Cl at 2.53 Å [MnCl₆ octahedron, angles 86 to 94°]", "Mn2": "6 Cl (3 at 2.51 and 3 at 2.56 Å) [MnCl₆ octahedron, angles 85 to 92°]", "Cl1": "2 Mn at 2.51 Å (180° apart) and 4 Cs (2 at 3.62 and 2 at 3.74 Å)", "Cl2": "2 Mn at 2.53 and 2.56 Å (76° apart) and 4 Cs (2 at 3.62, 1 at 3.70 and 1 at 3.71 Å)"}, "shortest_distances_of_other_pairs_Å": {"Mn–Mn": 3.15}, "lowest_mixture_of_other_formulas": [{"formula": "Cs4Mn3Cl10", "space_group": "I4/mmm", "share_of_atoms": 0.785, "formation_energy_eV_per_atom": -2.017, "structure_is_from": "Alexandria"}, {"formula": "CsMn4Cl9", "space_group": "I4_1/a", "share_of_atoms": 0.215, "formation_energy_eV_per_atom": -1.759, "structure_is_from": "the Materials Project"}], "energy_above_that_mixture_meV_per_atom": -21}, "measured": ["Measured at an unlisted temperature: a = 7.290 Å and c = 27.317 Å (Li et al., Acta Crystallographica B 29, 1330, 1973; COD 2107040). The relaxed volume is 1.6% smaller. In the measured cell, the relaxed fractional coordinates put every atom within 0.04 Å of its measured place.", "The measured magnetic order is antiferromagnetic, in a G-type pattern, by neutron diffraction, on a powder, at low temperature (Melamud et al., Physical Review B, 1971).", "The measured Néel temperature is 67 K (quoted by Melamud et al., Physical Review B, 1971).", "The measured direction of the moments is in the basal plane, at liquid-helium temperature, by neutron diffraction, on a powder (Melamud et al., Physical Review B, 1971).", "A real order can be non-collinear, or repeat over a longer distance than any of the few arrangements that are calculated.", "Measured: density 3.49 g/cm³ (CsMnCl3 I (rhombohedral, 9-layer), X-ray density).", "Measured: density 3.48 g/cm³ (CsMnCl3 I (rhombohedral, 9-layer), immersion).", "Measured: formation enthalpy -228.8 kcal/mol (CsMnCl3-I, rhombohedral, 298 K, solution calorimetry).", "Measured: volume 27.94 Å³/atom (diffraction)."], "structure": {"cell": {"a": 7.239, "c": 27.267}, "sites": [["Cs", "3a", 0, 0, 0], ["Cs", "6c", 0, 0, 0.2196], ["Mn", "3b", 0, 0, 0.5], ["Mn", "6c", 0, 0, 0.3844], ["Cl", "9e", 0.5, 0, 0], ["Cl", "18h", 0.1596, 0.8404, 0.5571]], "relaxed_in": "r²SCAN+U+rVV10 (U = 1.7 eV on Mn)", "before_relaxation": {"source": "a measured one from the Crystallography Open Database", "space_group": "R-3m", "cell": {"a": 7.29, "c": 27.317}, "sites": [["Cs", "3a", 0, 0, 0], ["Cs", "6c", 0, 0, 0.2185], ["Mn", "3b", 0, 0, 0.5], ["Mn", "6c", 0, 0, 0.3836], ["Cl", "9e", 0.5, 0, 0], ["Cl", "18h", 0.1576, 0.8424, 0.5578]]}}, "notes_on_the_results": {"notes": ["Through its 6 Cl, Mn1 shares faces with 2 Mn. Through its 6 Cl, Mn2 shares a face with 1 Mn, and corners with 3 Mn (Mn–Cl–Mn 180°). That count leaves out Cs.", "Another structure of this formula, one built by analogy with a form of CsVCl₃, in space group P6_3/mmc, lies 4 meV per atom above the crystal, which counts as a tie, and has nearly the same volume.", "The relaxed crystal is itself among the listed phases, one from the Materials Project, and the Materials Project or the COD lists a sample in its space group.", "Occupations of the d shells' natural orbitals, out of 1 for each spin, with U = 1.7 eV on Mn: Mn1, majority 1.00 × 2, 0.99 × 3 and minority 0.10 × 2, 0.03 × 3; Mn2, majority 1.00 × 3, 0.99 × 2 and minority 0.10 × 2, 0.03 × 3."]}, "run_times": {"relaxation_and_ground_state": ["r²SCAN+U+rVV10 single point, 5 runs (15 atoms, spin-polarised): from 10 s (16 k-points, light settings) to 15 s (32 k-points, light settings) on 4 vCPUs (AMD EPYC), summing to 64 s.", "r²SCAN+U+rVV10 single point, 10 runs (spin-polarised): from 8 s (30 atoms, 16 k-points, light settings) to 27 s (15 atoms, 108 k-points) on 16 vCPUs, summing to 2.2 min.", "r²SCAN+U+rVV10 relaxation (15 atoms, 25 k-points, spin-polarised, 5 steps): 10 s on 16 vCPUs (AMD EPYC).", "r²SCAN+U+rVV10 single point with band energies, 2 runs (30 atoms, 50 k-points, spin-polarised): 24 s (bands at 8 k-points) and 41 s (bands at 25 k-points) on 16 vCPUs (AMD EPYC).", "Together these used 59 vCPU-minutes."]}}